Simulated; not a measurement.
{"subject": "Segregation of H as an interstitial to the Σ5 (210)[001] symmetric tilt boundary of NiSi2 (fluorite)", "series": ["Guests as interstitials at the Σ5 (210)[001] symmetric tilt boundary of NiSi2 (fluorite), in which the guest changes", "H as an interstitial at the grain boundaries of NiSi2 (fluorite), in which the boundary changes"], "method": "Plane-wave PAW r²SCAN, at a cutoff of 510 eV, with no spin–orbit coupling, zero-point energy or entropy. The periodic cell has 252 sites and one guest for every 1.30 nm² of the boundary, 10.8 Å from its images. Its size is fixed, and its second boundary, whose atoms are held, is 12.9 Å away. The learned potential PET-MAD proposed forms at the boundary from 66 starts. r²SCAN relaxed 7 of those forms, mostly the likeliest to be lowest. The perfect crystal, in a cell of 96 sites, was searched likewise. Throughout, the perfect crystal included, the guest is an added atom. It may prefer another sort of site, which isn't compared here. A guest beside a vacancy wasn't tried, and a large one may lie lower there. Relaxations ran to 0.015 eV/Å, looser than the program's default, on 3 k-points with a Gaussian smearing of 0.25 eV. Each energy is a single point on 19 k-points, at a smearing of 0.15 eV, with a search for lower electronic states, extrapolated to no smearing. In those the program solves a few k-points and interpolates to the rest, which isn't its default, and the search's trials take a coarser mesh. The other cells' meshes are about as dense. The other methods are such single points on r²SCAN's lowest structures, scaled to their own volume of NiSi2: PBEsol (480 eV, lengths × 1.0007) and RPBE (480 eV, lengths × 1.0174). Neighbours are an element's atoms up to 1.25 times as far as its nearest. A segregation energy is a form's energy less that of the guest's lowest form in the perfect crystal, so a negative one means that the boundary binds it. Whether the guest would dissolve or precipitate isn't tested.", "known_errors": "In our tests on 6 cases in conducting compounds, twice the area moved the lowest segregation energy by 0.03 eV on average (3% of the mean size, and at most 0.05 eV), and the change in the work of separation by 0.02 eV on average (2% of the mean size, and at most 0.03 eV). Harder searches on other potentials found a form over 0.05 eV lower, in the bulk or at the boundary, in 1 of 20 random cases, and on the faces in 1 of 20. The wider cells were of NiAl, RuAl and TiN, the searches were in those, ZrN and TaN, and neither had a silicide or an antisite. An added guest in a conducting compound has many forms. ", "lab_check": "Too few measurements could be compared to pass or fail our segregation energies in conducting compounds. Against the only one, a loosely measured free energy in NiAl, r²SCAN bound the guest too strongly, by 438% of the measured size.", "clean_boundary": {"method": "r²SCAN", "crystal": "fluorite", "sigma": 5, "disorientation_deg": 36.87, "energy_J_m2": 0.953, "excess_volume_A": 0.22, "roomiest_hole_radius_A": 2.45, "roomiest_hole_radius_in_the_bulk_A": 2.33, "repeat_in_coincidence_cells": 2, "found_by": "A search of 6,243 trials on interatomic potentials, ranked by the learned PET-MAD, varied the grains' slide, the boundary's number of atoms and its repeat, at the crystal's composition. r²SCAN relaxed the lowest candidates, and this is the lowest of those that ended soundly, or the simplest that ties with it. Another form lies within 3% of its energy."}, "in_the_perfect_crystal": [{"form": "interstitial", "r²SCAN": {"nearest_site_of_the_clean_cell_A": 2.07, "guest_to_neighbours_A": {"Si": [1.76]}, "guest_Voronoi_volume_A3": 9.3, "largest_move_of_the_host_A": 0.31, "guest_Bader_charge_e": -0.56}}, {"form": "interstitial", "r²SCAN": {"nearest_site_of_the_clean_cell_A": 1.39, "guest_to_neighbours_A": {"Ni": [1.57], "Si": [1.64, 1.64]}, "guest_Voronoi_volume_A3": 9.8, "largest_move_of_the_host_A": 0.25, "guest_Bader_charge_e": -0.72, "above_the_lowest_eV": 0.21}}], "at_the_boundary": [{"form": "interstitial, 1.3 Å from the plane", "such_places_per_nm2": 1.54, "r²SCAN": {"nearest_site_of_the_clean_cell_A": 1.45, "guest_to_neighbours_A": {"Ni": [1.61], "Si": [1.63]}, "guest_Voronoi_volume_A3": 11.1, "largest_move_of_the_host_A": 0.18, "guest_Bader_charge_e": -0.55, "segregation_energy_eV": -1.38}}, {"form": "interstitial, 1.2 Å from the plane", "such_places_per_nm2": 1.54, "r²SCAN": {"nearest_site_of_the_clean_cell_A": 1.4, "guest_to_neighbours_A": {"Si": [1.61], "Ni": [1.62]}, "guest_Voronoi_volume_A3": 11.3, "largest_move_of_the_host_A": 0.22, "guest_Bader_charge_e": -0.56, "segregation_energy_eV": -1.3}}, {"form": "interstitial, 0.3 Å from the plane", "such_places_per_nm2": 1.54, "r²SCAN": {"nearest_site_of_the_clean_cell_A": 1.54, "guest_to_neighbours_A": {"Ni": [1.54], "Si": [1.79, 1.97]}, "guest_Voronoi_volume_A3": 11.2, "largest_move_of_the_host_A": 0.15, "guest_Bader_charge_e": -0.39, "segregation_energy_eV": -1.24}}, {"form": "interstitial, 0.8 Å from the plane", "such_places_per_nm2": 1.54, "r²SCAN": {"nearest_site_of_the_clean_cell_A": 1.35, "guest_to_neighbours_A": {"Si": [1.59], "Ni": [1.75]}, "guest_Voronoi_volume_A3": 11.9, "largest_move_of_the_host_A": 0.27, "guest_Bader_charge_e": -0.55, "segregation_energy_eV": -1.04}}, {"form": "interstitial, 1.1 Å from the plane", "such_places_per_nm2": 1.54, "r²SCAN": {"nearest_site_of_the_clean_cell_A": 1.46, "guest_to_neighbours_A": {"Ni": [1.65], "Si": [1.65]}, "guest_Voronoi_volume_A3": 10.9, "largest_move_of_the_host_A": 0.25, "guest_Bader_charge_e": -0.48, "segregation_energy_eV": -1.03}}, {"form": "interstitial, 0.2 Å from the plane", "such_places_per_nm2": 1.54, "r²SCAN": {"nearest_site_of_the_clean_cell_A": 2.22, "guest_to_neighbours_A": {"Si": [1.56]}, "guest_Voronoi_volume_A3": 10.8, "largest_move_of_the_host_A": 0.76, "guest_Bader_charge_e": -0.65, "segregation_energy_eV": -0.85}}], "lowest_form": {"segregation_energy_eV": {"r²SCAN": -1.38, "PBEsol": -1.14, "RPBE": -1.22}, "agreement": "The methods agree on the sign. In r²SCAN, PBEsol and RPBE the boundary binds the guest. They span 0.24 eV, or 17% of the largest."}, "cohesion": {"method": "The cell is parted at the weakest cut that was found for the clean boundary (others may be as weak) by 13 Å of vacuum, with a dipole correction, and relaxed. The change in the work of separation is the guest's energy on the faces less that in its lowest form at the boundary (Rice and Wang's measure), so a positive one strengthens it and a negative one embrittles it. This is ideal brittle parting, with no plasticity, and it matters only as far as the guest gathers there. r²SCAN relaxed 4 of the potential's forms on the faces.", "lab_check": "Too few measurements could be compared to pass or fail our changes to cohesion in conducting compounds. r²SCAN had the right sign for 0 of 2 guests that mechanical tests find to strengthen NiAl's boundaries, or for 2 of 2 with the guest left where the cut finds it. No other compound was checked.", "with_the_guest_in_its_lowest_form_on_or_just_under_either_face": {"form": "added, 1.3 Å beyond the outermost plane of a face that ends in Si", "r²SCAN": {"guest_to_neighbours_A": {"Si": [1.49]}, "largest_move_of_the_host_A": 0.32, "guest_Bader_charge_e": -0.65, "change_in_work_function_eV": -0.03, "segregation_energy_eV": -2.31}, "change_in_work_of_separation_eV_per_guest": {"r²SCAN": -0.93, "PBEsol": -0.7, "RPBE": -0.86}, "at_this_coverage": {"r²SCAN": {"J_m2": -0.11, "percent_of_the_clean_work": -5.4}}, "agreement": "The methods agree on the sign. In r²SCAN, PBEsol and RPBE it lowers the work of separation of the boundary. They span 0.23 eV, or 25% of the largest."}, "with_the_guest_left_where_that_cut_finds_it": {"form": "added, 0.3 Å beyond the outermost plane of a face that ends in Si", "r²SCAN": {"guest_to_neighbours_A": {"Ni": [1.65], "Si": [1.65]}, "largest_move_of_the_host_A": 0.12, "guest_Bader_charge_e": -0.55, "change_in_work_function_eV": -0.07, "segregation_energy_eV": -1.82}, "change_in_work_of_separation_eV_per_guest": {"r²SCAN": -0.43, "PBEsol": -0.37, "RPBE": -0.36}, "at_this_coverage": {"r²SCAN": {"J_m2": -0.05, "percent_of_the_clean_work": -2.5}}, "agreement": "The methods agree on the sign. In r²SCAN, PBEsol and RPBE it lowers the work of this parting, which isn't the easiest. They span 0.07 eV, or 16% of the largest."}}, "structure": {"about": "The lowest form at the boundary, relaxed in r²SCAN, in Å, from the guest outwards. The boundary is normal to z.", "cell": [[10.772, 0.0, 0.0], [5.386, 12.044, 0.0], [0.0, 0.0, 25.739]], "atoms": "H 0.00 0.00 0.00; Ni -0.23 -1.57 -0.27; Si -1.47 0.44 0.53; Si 1.22 -0.95 -1.94; Si 2.50 0.05 0.87; Si -1.54 -0.96 -2.00; Ni -0.16 2.24 1.53; Si 1.25 -1.96 1.48; Si 0.93 0.41 2.65; Si 1.19 2.56 -0.58; Si -1.59 -1.81 1.62; Ni 2.57 0.81 -1.25; Si -1.45 2.66 -0.62; Ni -1.45 0.34 2.75; Ni -2.84 0.84 -1.27; Si 1.22 1.45 -3.03; Si 1.26 -3.36 -0.62; Ni -0.03 -1.64 3.31; Si -1.49 1.47 -3.08; Si -1.58 -3.37 -0.59; Ni -0.14 -0.31 -3.76; Ni -0.14 3.24 -2.44; Si 3.92 -0.97 -1.89; Si -4.45 0.35 0.32; Ni 2.56 -2.79 -2.46; Si 1.18 4.12 1.45; Si 3.87 -1.94 1.46; Si -1.49 4.11 1.47; Si -1.45 2.53 3.66; Si 1.18 2.71 3.66; Si -4.17 -0.98 -1.98; Ni -2.85 -2.82 -2.49; Si -3.91 0.32 2.62; Si 3.97 2.50 -0.58; Si -4.03 -1.98 1.51; Si 4.05 0.40 2.62; Ni 2.55 -3.86 1.43; Si 1.21 -2.14 -4.25; Si -1.48 -2.15 -4.26; Ni -2.68 -3.97 1.69; Ni 2.65 4.38 -0.26; Ni 2.54 0.92 4.36; Si 3.88 1.43 -3.06; Si 1.25 -3.52 3.64; Si -1.48 -0.87 4.94; Si -1.49 -3.35 3.75; Si 1.22 -0.91 5.03; Ni -0.14 -5.13 -1.28; Ni -2.95 4.39 -0.27; Si -4.17 1.46 -3.09; Si -4.11 -3.52 -0.57; Ni -2.92 0.91 4.57; Si 1.23 5.06 -1.89; Si 1.20 -4.54 -3.09; Si -1.51 5.10 -1.89; Si 1.17 0.32 -5.55; Ni -5.45 -1.65 -0.25; Si -1.48 -4.56 -3.10; Si -1.47 0.32 -5.53; Si 1.34 -5.67 0.44; Ni 2.53 2.06 -4.85; Si 1.19 3.87 -4.25; Si 4.04 4.04 1.51; Si -1.48 3.89 -4.23; Si -1.67 -5.70 0.32; Ni -2.83 2.09 -4.88; Ni 5.37 2.09 1.78; Si 3.93 2.68 3.71; Si 3.89 -2.15 -4.25; Ni 2.60 4.53 3.27; Ni -2.73 4.40 3.34; Si -4.18 2.68 3.77; Ni -0.14 -3.93 -4.89; Si 3.87 -3.32 3.66; Si -4.18 -2.17 -4.28; Si 3.90 -0.88 5.00; Ni -0.11 3.28 5.50; Si -1.22 -5.72 2.63; Ni 1.23 -5.68 2.71; Si -4.13 -3.35 3.69; Si 1.21 1.52 6.18; Ni -5.48 -1.50 3.26; Si -1.49 1.55 6.22; Ni 5.24 3.23 -2.49; Ni 2.58 -2.74 5.49; Si -4.22 -0.89 5.08; Ni -5.51 -0.32 -3.76; Si 3.92 5.07 -1.99; Ni 2.53 -1.52 -6.04; Si 3.89 0.29 -5.53; Ni -2.86 -2.72 5.53; Ni -2.79 -1.52 -6.02; Ni -0.14 -0.26 6.82; Ni -0.23 -5.11 4.57; Si -4.17 0.30 -5.52; Si -4.20 -4.61 -3.06; Si 3.90 3.85 -4.28; Si 6.49 2.61 -0.62; Si 1.20 5.14 4.99; Si 1.18 2.70 -6.65; Ni 2.57 5.68 -3.77; Si -1.46 5.12 5.04; Si -1.52 2.73 -6.69; Si -4.04 -5.62 2.60; Si 3.85 1.54 6.18; Ni -0.19 0.97 -7.39; Ni -0.17 4.51 -6.04; Si 1.17 -3.29 -6.70; Si -1.47 -3.31 -6.69; Ni -5.50 -5.21 -1.26; Si -4.23 1.55 6.25; Si 1.21 -2.09 7.33; Si -6.89 -3.48 -0.59; Si 1.20 -4.47 6.22; Si -1.51 -2.06 7.34; Si -1.53 -4.47 6.25; Si 6.52 4.22 1.63; Si 1.16 -0.87 -7.84; Si 1.22 -5.70 -5.53; Si -1.51 -0.89 -7.88; Si -1.48 -5.72 -5.52; Si 3.92 2.70 -6.62; Si 3.87 5.13 5.08; Si -5.61 -5.96 0.85; Ni 5.21 3.31 5.55; Si -4.16 2.71 -6.69; Ni -5.54 -3.96 -4.86; Si 3.88 -3.32 -6.65; Si 1.17 3.93 7.35; Si -1.48 3.93 7.33; Si -4.16 -3.32 -6.62; Si 6.56 5.11 -1.97; Si 3.86 -2.10 7.35; Ni 5.17 -0.26 6.85; Ni 2.52 2.15 7.99; Ni -5.54 -5.10 4.36; Si 1.17 0.36 8.63; Si -4.21 -2.08 7.35; Si -4.22 -4.48 6.18; Si -1.50 0.37 8.62; Si 6.61 3.88 -4.26; Ni -2.84 2.18 8.01; Si -6.85 -4.58 -3.03; Si 3.87 -0.90 -7.93; Si -4.17 -0.88 -7.79; Ni -0.15 -3.84 8.02; Ni -0.15 -2.69 -8.51; Si -4.18 -5.74 -5.53; Ni 5.25 0.94 -7.33; Si 3.86 3.95 7.36; Ni 5.29 4.50 -6.03; Ni 2.50 -5.05 -7.38; Ni 2.48 5.77 6.85; Ni 2.61 3.34 -8.30; Ni -2.83 -5.08 -7.33; Si 3.86 0.37 8.62; Si -1.48 1.55 -9.22; Si 1.14 1.74 -9.24; Si -7.16 -5.61 2.65; Si -1.53 5.15 -7.83; Si 1.17 5.12 -7.93; Ni -2.84 3.33 -8.51; Si -4.21 0.39 8.59; Ni 2.53 -1.48 9.12; Ni -2.87 -1.44 9.10; Si 6.59 5.16 4.95; Ni 2.42 -0.14 -9.54; Si 3.87 1.58 -9.10; Ni -2.90 -0.27 -9.61; Si 3.91 5.14 -7.79; Ni -0.17 4.55 9.12; Si -4.25 1.58 -9.17; Si 1.19 2.77 9.78; Si -6.87 -4.50 6.18; Ni -5.47 -2.68 -8.31; Si -1.56 -4.45 -9.17; Si 1.21 -4.47 -9.22; Si -1.53 2.80 9.84; Si 1.20 -5.65 8.62; Si -1.51 -5.63 8.59; Si 1.16 -3.22 9.84; Si -1.50 -3.20 9.81; Ni -5.56 -3.87 7.98; Ni -0.17 1.01 10.42; Ni 7.94 5.72 -3.76; Si -6.90 -5.70 -5.54; Si 1.47 -2.18 -10.23; Si -1.65 -2.17 -10.26; Si 6.57 3.96 7.34; Si 3.86 2.79 9.77; Ni 1.16 3.91 -10.17; Si -4.21 -4.45 -9.10; Si -1.22 3.84 -10.23; Si 3.88 -3.25 9.78; Ni 3.85 -2.11 -10.17; Si 1.19 -0.85 10.98; Si -1.54 -0.81 10.98; Si -4.22 -3.23 9.77; Si -4.22 -5.65 8.61; Ni -0.27 5.89 -9.54; Si -4.46 -2.08 -10.24; Ni 5.21 4.58 9.10; Si 1.17 0.16 -11.41; Si 6.57 5.13 -7.88; Si -1.47 0.15 -11.42; Si 3.62 3.94 -10.24; Si 3.90 -0.84 10.90; Ni -0.15 2.07 -11.44; Ni 5.23 1.03 10.38; Si -4.22 -0.80 10.88; Ni 2.52 -5.02 10.42; Ni -2.85 -4.99 10.38; Ni -0.19 -2.59 11.61; Si 3.95 0.03 -11.25; Ni 7.94 5.77 6.83; Si 1.21 5.18 10.90; Ni -3.00 -3.84 -11.12; Si 6.58 2.83 9.81; Si -0.08 -1.83 -12.02; Si -4.36 0.22 -11.36; Si -1.50 5.18 10.99; Si -6.94 -4.28 -9.24; Ni 2.53 3.39 11.59; Ni 5.18 5.75 -9.61; Ni 2.54 -3.95 -11.44; Si 1.14 1.60 12.24; Ni 5.08 2.18 -11.12; Si -6.90 -5.66 8.64; Ni -2.89 3.43 11.61; Si -1.49 1.70 12.28; Si 3.86 5.22 10.89; Si 6.43 3.85 -10.26; Si -1.66 -5.80 -11.36; Ni 2.63 -0.14 12.60; Si 1.22 -5.87 -11.42; Ni -2.95 -0.12 12.61; Si 3.97 1.64 12.26; Si -2.77 4.19 -12.02; Si 1.03 3.90 -12.43; Si 1.20 -4.32 12.28; Si -1.59 -4.28 12.29; Ni -5.55 -2.63 11.59; Si -4.28 1.75 12.29; Si 3.73 -2.13 -12.43; Si -4.00 -2.10 -12.55; Si -4.13 -5.99 -11.25; Si -4.11 -4.39 12.26; Si 4.08 3.92 -12.55; Si 6.54 5.21 10.98; Ni -0.06 5.88 12.60; Si -6.91 -5.86 -11.41; Si -6.94 -4.42 12.24; Ni 5.13 5.90 12.61"}, "run_times": ["relaxations with the learned potential PET-MAD, which propose the guest's sites, 3 runs (96 to 252 atoms): 233 to 1,093 s each on 16 vCPUs (AMD EPYC).", "r²SCAN relaxation, 6 runs (96 to 97 atoms): 94 to 246 s each on 8 vCPUs (AMD EPYC, Intel Xeon).", "r²SCAN single point, with a search for lower electronic states, in the DFT code, 3 runs (96 to 97 atoms): 389 to 502 s each on 8 vCPUs (AMD EPYC).", "PBEsol stresses of the perfect crystal, for its lattice, in the DFT code (3 atoms): 6 s on 16 vCPUs (AMD EPYC).", "PBEsol single point, with a search for lower electronic states, in the DFT code, 2 runs (96 to 97 atoms): 231 to 288 s each on 8 vCPUs (AMD EPYC).", "RPBE stresses of the perfect crystal, for its lattice, in the DFT code (3 atoms): 6 s on 16 vCPUs (AMD EPYC).", "RPBE single point, with a search for lower electronic states, in the DFT code, 2 runs (96 to 97 atoms): 248 to 277 s each on 8 vCPUs (AMD EPYC).", "r²SCAN relaxation, 6 runs (252 to 253 atoms): 12 to 25 s each on one H200.", "r²SCAN relaxation, 10 runs (252 to 253 atoms): 231 to 497 s each on 16 vCPUs (AMD EPYC, Intel Xeon).", "r²SCAN single point, with a search for lower electronic states, in the DFT code (252 atoms): 1,270 s on 32 vCPUs (Intel Xeon).", "r²SCAN single point, with a search for lower electronic states, in the DFT code, 9 runs (252 to 253 atoms): 52 to 95 s each on one H200.", "PBEsol single point, with a search for lower electronic states, in the DFT code, 5 runs (252 to 253 atoms): 30 to 49 s each on one H200.", "RPBE single point, with a search for lower electronic states, in the DFT code, 4 runs (252 to 253 atoms): 43 to 64 s each on one H200.", "RPBE single point, with a search for lower electronic states, in the DFT code (252 atoms): 37 s on one H100.", "r²SCAN relaxation (253 atoms): 18 s on one H100."]}